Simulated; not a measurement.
{"formula": "CaMn2O4", "space_group": "Pbcm", "property": "dielectric response", "method": {"name": "r²SCAN+U (U = 1.7 eV on Mn) finite displacements for the vibrations and the Born charges, by forces and Berry phases, and HSE06 perturbation theory for the electronic permittivity, at 0 K, in its magnetic order", "program": "dft", "known_error": "In our tests of this method on magnetic insulators in which HSE06 gave a value, most of them with a U, the electronic permittivity was typically 5% from the measured one (12 crystals, whose mean errors reached 10%), and the static one typically 7% (15, many measured at room temperature, whose mean errors reached 21%)."}, "notes": ["Perturbation theory here doesn't take r²SCAN with spin, so the electronic permittivity is HSE06's, on the same structure.", "The indices and the reflectance, at normal incidence, hold well below the gap and above the vibrations, and the polarisability is by Clausius and Mossotti's relation. A single permittivity is a mean over directions, and the single index and the reflectance follow from the mean electronic permittivity. The principal indices are listed lowest first, and the birefringence is their spread.", "Tensors have x along a and y in the plane of a and b, and a Born tensor is that of the atom at its site's listed position, with a row for each direction of the field. An element's sites are numbered in the structure's order.", "The listed frequencies are harmonic, at Γ and transverse, with each degenerate set given once. Stability away from Γ wasn't calculated.", "The remaining notes are on the crystal's structure and ground state.", "In our tests on oxides, the gap in r²SCAN with a U missed measured ones by 0.5 eV on average, and was about as often too wide as too narrow.", "r²SCAN+U can choose the wrong magnetic order, or give one to a crystal that really has none."], "values": {"static_permittivity": 14.9, "electronic_permittivity": 4.81, "ionic_permittivity": 10.1, "refractive_index": 2.19, "principal_refractive_indices": [2.118, 2.219, 2.238], "birefringence": 0.12, "reflectance_below_the_gap": 0.14, "electronic_polarisability_Å3_per_formula_unit": 10.2, "static_permittivity_tensor": [[14.7, 0, 0], [0, 16.9, 0], [0, 0, 13.1]], "electronic_permittivity_tensor": [[4.49, 0, 0], [0, 5.01, 0], [0, 0, 4.92]], "born_charges_e": [{"site": "Ca", "mean": 2.55, "tensor": [[2.47, -0.13, 0], [0, 2.59, 0], [0, 0, 2.6]]}, {"site": "Mn", "mean": 3.23, "tensor": [[2.84, -0.13, -0.01], [-0.76, 3.49, 0.43], [0.13, 0.72, 3.36]]}, {"site": "O1", "mean": -2.28, "tensor": [[-2.37, 0, 0], [0, -2.92, -0.72], [0, -0.53, -1.54]]}, {"site": "O2", "mean": -2.41, "tensor": [[-1.42, 0.24, 0], [0.06, -1.83, 0], [0, 0, -3.96]]}, {"site": "O3", "mean": -2.17, "tensor": [[-2.18, 0.01, -0.02], [0.34, -2.41, 0.19], [-0.01, 0.06, -1.91]]}], "infrared_active_frequencies_cm-1": [95, 102, 122, 142, 163, 183, 213, 226, 232, 243, 262, 274, 278, 319, 335, 343, 344, 349, 388, 441, 458, 460, 472, 526, 551, 578, 617, 635, 660, 665], "permittivity_that_each_adds": [0.82, 0.13, 0.11, 0.0, 0.04, 0.41, 0.18, 0.35, 1.14, 0.04, 0.77, 0.34, 1.66, 0.03, 0.06, 0.07, 0.0, 0.91, 0.09, 0.02, 1.27, 0.02, 0.23, 0.08, 0.9, 0.08, 0.07, 0.25, 0.01, 0.04], "other_optical_frequencies_cm-1": [106, 117, 120, 120, 129, 153, 159, 161, 174, 175, 188, 196, 203, 220, 235, 239, 257, 261, 264, 268, 277, 282, 293, 293, 309, 318, 345, 346, 376, 382, 390, 394, 395, 406, 454, 468, 468, 493, 514, 517, 520, 533, 546, 568, 572, 598, 628, 653, 670, 671, 717], "highest_polar_longitudinal_frequency_cm-1": 774}, "measured": ["Measured: refractive index 2.42 (marokite, single crystal, at 589 nm, middle principal value, approximate value).", "Measured: refractive index 2.07 (marokite, at 589 nm, least principal value).", "Measured: refractive index 2.1 (marokite, single crystal, at 589 nm, least principal value, approximate value)."], "structure": {"cell": {"a": 3.162, "b": 9.994, "c": 9.696}, "sites": [["Ca", "4d", 0.1815, 0.1478, 0.25], ["Mn", "8e", 0.2984, 0.6126, 0.5684], ["O", "4c", 0.093, 0.25, 0], ["O", "4d", 0.3099, 0.8152, 0.25], ["O", "8e", 0.3015, 0.5275, 0.1079]], "relaxed_in": "r²SCAN+U (U = 1.7 eV on Mn)", "starting_structure": "a measured one from the Crystallography Open Database"}, "ground_state": {"method": "r²SCAN+U", "program": "dft", "energy_above_hull_meV_per_atom": 0, "magnetic_order": "antiferromagnetic"}, "notes_on_the_results": {"notes": ["Of the 10.1 that the ions add to the mean permittivity, 1.66 comes from the vibration at 278 cm⁻¹ (kinetic energy 81% O and 15% Mn), 1.27 from that at 458 cm⁻¹ (77% O and 23% Mn) and 1.14 from that at 232 cm⁻¹ (66% Ca, 19% O and 15% Mn). The lowest vibration that adds 0.1 or more is at 95 cm⁻¹ (87% Mn and 13% O), and adds 0.82. The polar vibrations' mean frequency, weighted by what each adds and taken over inverse squares, is 217 cm⁻¹.", "The lowest optical vibration's kinetic energy is 87% Mn and 13% O, and the highest one's 87% O and 10% Mn.", "The structure's symmetry forbids piezoelectricity.", "For comparison, the crystal was relaxed again and calculated wholly in PBEsol, with a U of 3.9 eV on Mn. Its volume there is 0.4% smaller. That gives a mean electronic permittivity of 5.87 and a static one of 16.1, with the lowest vibration at 94 cm⁻¹. That relaxation, and any run in PBEsol with phonons or Berry phases, count in this record's times, but not in its values."]}, "run_times": {"this_property": ["r²SCAN+U finite-difference Γ-point phonons with their ground state (56 atoms, 24 k-points, spin-polarised): 77 min on 16 vCPUs (AMD EPYC).", "r²SCAN+U single point with Berry-phase polarisation, 24 runs (56 atoms, 45 k-points, spin-polarised): 5.2 to 14 min each on 16 vCPUs (AMD EPYC), summing to 4.6 h.", "HSE06 single point (56 atoms, 12 k-points, spin-polarised): 22 min on 16 vCPUs (AMD EPYC).", "HSE06 DFPT permittivity and Born charges with their ground state (56 atoms, 12 k-points, spin-polarised): 60 min on 32 vCPUs (AMD EPYC).", "PBEsol+U single point, 2 runs (56 atoms, 16 k-points, spin-polarised): 33 to 76 s each on 4 vCPUs.", "PBEsol+U single point (56 atoms, 72 k-points, spin-polarised): 31 s on 16 vCPUs (AMD EPYC).", "PBEsol+U search for the lowest filling of the orbitals (56 atoms, 8 k-points, spin-polarised, light settings): 45 s on 4 vCPUs (AMD EPYC).", "PBEsol+U relaxation (56 atoms, 16 k-points, spin-polarised, 5 steps): 30 s on 16 vCPUs (AMD EPYC).", "PBEsol+U single point with band energies, 2 runs (56 atoms, 72 k-points, spin-polarised): 32 s (bands at 4 k-points) and 71 s (bands at 54 k-points) on 16 vCPUs (AMD EPYC).", "PBEsol+U DFPT Γ-point phonons, permittivity and Born charges with their ground state (56 atoms, 24 k-points, 96-point k-mesh for the field's response in a reduced basis, spin-polarised): 75 min on 32 vCPUs (AMD EPYC).", "Together these used 173 vCPU-hours."]}}